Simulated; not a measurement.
{"material": "Fm-3m HfO₂(111), distorted by relaxation, on monolayer InSe", "what": "A dielectric film's permittivity, and the inverse capacitance of its ideal interface, calculated in r²SCAN+rVV10", "check_against_measurements": "The interface capacitance from this method failed its check against measurements, so it is only an ideal, abrupt interface's and shouldn't be taken for a real device's. On six measured capacitors it did worse than guessing, being about 60 m²/F too low for two of amorphous Al₂O₃, for which sapphire stood in, and from 7 too low to 9 too high for the others. The permittivities were far better than guessing, but also missed the bars that were set beforehand: the static one through a few crystals with soft modes, and the electronic one narrowly.", "cell": {"method": "Both lattices are from r²SCAN+rVV10 in VASP, and the channel is strained to fit the film. This is the pair's smallest fit, whose faces needn't be those that would grow. The learned potential PET-MAD, with D3's dispersion, relaxed 32 placings and chose the endings and how the two lie, on a thicker channel that was then cut to one layer. r²SCAN+rVV10 in our DFT code then relaxed the stack to 0.01 eV/Å, within any symmetry that it nearly had, and with the channel's furthest plane of atoms held where that potential left it. The DFT runs have no spin. It wasn't searched for unstable modes, and nothing tests whether the two would react.", "film": {"bulk_lattice_lengths_A": [5.038, 5.038, 5.038], "atoms": 96, "thickness_between_outer_atoms_A": 22.5, "plane_at_the_interface_before_relaxing": "4 O"}, "channel": {"bulk_lattice_lengths_A": [4.026, 4.026, 16.891], "atoms": 12, "thickness_between_outer_atoms_A": 5.3, "plane_at_the_interface_before_relaxing": "3 Se", "strain_in_the_plane": "+2.2% and +2.2%"}, "shortest_distance_across": "3.14 Å, from the channel's Se to the film's O"}, "warnings": ["The film meets the channel with a bare cut of its crystal, whose atoms lack neighbours. A real, passivated face may lie further off, and each Å of vacuum adds 11.3 m²/F.", "Some of these results are doubtful; see the notes after them."], "definitions": "The permittivity is along the film's normal. For a film of thickness t, 1/C per area is t/(ε ε₀) plus this one interface's inverse capacitance, and a capacitor's other interface adds its own. t counts from where the film would begin if all its atoms had the density of its middle, and each Å by which that plane is moved into the film adds 11.29/ε m²/F. A negative value only means that the film acts thinner than t. The added oxide thickness is the same quantity in Å of SiO₂. The channel's quantum capacitance is left out, and is a further term in series, which can be far larger. Here t counts from 2.09 Å above the channel's highest atom. Our DFT code's own output counts t from the input's dielectric_boundary, midway between the two sides, so it prints another value.", "with_relaxed_ions": {"method": "r²SCAN+rVV10, on 4×4 k-points with 0.026 eV of Fermi–Dirac smearing. A charged sheet over the film draws in 3×10¹² electrons per cm², and the values come from a straight line through the potential's change in the film. The ions relax in its field, at 0 K, with the film free along its normal and in shear but clamped in its plane. In a first attempt the gate moved an atom by 0.12 Å, so the stack was relaxed more tightly beforehand. That moved atoms up to 0.44 Å from the structure below, and for these values t counts from 2.08 Å above the highest atom under the film.", "program": "Our DFT code (PAW, 500 eV)", "known_error": "The permittivity was a median of 4% from measurements at room temperature, on 39 crystals, but four of the five measured above 30 came out 18 to 110% too high. The inverse capacitance failed its check, and in trials on about 40 stacks a thicker film, a tighter relaxation or an electrode's finer k-mesh moved it by up to 0.8 m²/F, but for one that then fell into another structure.", "warnings": ["Some of these results are doubtful; see the notes after them."], "why_null": "The gate moved an atom by 0.52 Å, which is no longer a linear response. The atoms fell into another structure under the gate. The film is too thin or uneven for one permittivity, which varies by 4130% in its middle. The inverse capacitance's own estimated error is 6.4 m²/F.", "errors_from_the_lines_bend_and_any_leak_alone": {"permittivity": 40000.0, "inverse_capacitance_m2_per_F": 6.0}, "static_permittivity": null, "inverse_interface_capacitance_m2_per_F": null, "added_oxide_thickness_A": null, "notes_on_the_results": {"warnings": ["The gate stack's results may be far off because the ions fell into a different structure. Prepare the slab with .relax(escape_saddle=True).", "The gate stack's results may be inaccurate because the permittivity varies by 4130.4% near the middle of the film. Use a thicker film of one material.", "The structure below isn't a minimum, as a tighter relaxation moved atoms by up to 0.44 Å. The frozen values are from before that and the relaxed ones from after, so they differ by more than the ions' response.", "So high a permittivity rests on a soft mode, and is very sensitive to the lattice and the temperature."]}}, "with_frozen_ions": {"method": "r²SCAN+rVV10, on 4×4 k-points with 0.026 eV of Fermi–Dirac smearing. A charged sheet over the film draws in 3×10¹² electrons per cm², and the values come from a straight line through the potential's change in the film. The ions are frozen.", "program": "Our DFT code (PAW, 500 eV)", "known_error": "The permittivity was 5% too high on average, against 36 measured crystals. This inverse capacitance wasn't compared with measurements. A k-mesh twice as fine moved it by up to 0.3 m²/F on ten electrodes. VASP repeated it within 0.5 on five of the six stacks that had a value in both codes.", "warnings": ["Some of these results are doubtful; see the notes after them."], "errors_from_the_lines_bend_and_any_leak_alone": {"permittivity": 0.001, "inverse_capacitance_m2_per_F": 0.007}, "electronic_permittivity": 4.77, "inverse_interface_capacitance_m2_per_F": 9.4, "added_oxide_thickness_A": 3.2, "notes_on_the_results": {"warnings": ["The structure below isn't a minimum, as a tighter relaxation moved atoms by up to 0.44 Å. The frozen values are from before that and the relaxed ones from after, so they differ by more than the ions' response."]}}, "bulk_crystal": {"method": "The dielectric response of the film's bulk crystal in r²SCAN+rVV10, along the film's normal, at 0 K and in a fixed cell", "program": "our DFT code", "known_error": "Against measurements, the electronic value was 5% too high on average (41 crystals). The static one was a median of 5% off (43), but up to 60% too high where a mode is soft, and over three times too high in rutile.", "pressure_at_this_lattice_GPa": 1.4, "static_permittivity": 31.9, "electronic_permittivity": 4.93}, "structure": {"about": "As relaxed above. The first 96 atoms are the film's.", "cell_in_the_plane_A": [[7.125, 0.0], [-3.562, 6.17]], "symbols": "O Hf O O Hf O O Hf O O Hf O O Hf O O Hf O O Hf O O Hf O O Hf O O Hf O O Hf O O Hf O O Hf O O Hf O O Hf O O Hf O O Hf O O Hf O O Hf O O Hf O O Hf O O Hf O O Hf O O Hf O O Hf O O Hf O O Hf O O Hf O O Hf O O Hf O O Hf O O Hf O Se In In Se Se In In Se Se In In Se", "positions_A": "2.02 1.32 36.50; 0.39 2.26 35.65; -3.06 6.31 34.76; 0.24 2.35 33.58; 3.97 6.37 32.71; 2.04 1.31 32.10; 0.62 0.08 30.34; 2.24 1.20 29.71; 0.30 2.32 29.14; 2.12 1.27 27.65; 0.52 2.19 26.73; 0.73 0.01 25.87; 0.41 2.25 24.67; 0.62 0.07 23.81; 2.23 1.20 23.18; 0.85 -0.05 21.40; 2.45 1.07 20.77; 0.52 2.19 20.19; 2.36 1.14 18.71; 0.73 2.06 17.82; 0.92 -0.07 16.96; 0.64 2.15 15.76; 7.88 -0.01 14.89; 2.47 1.06 14.28; 0.46 4.28 36.32; -1.43 5.37 35.59; -1.57 3.40 34.97; -1.24 5.26 33.35; 5.75 3.28 32.71; 0.57 4.22 31.83; -1.51 3.36 30.62; 0.47 4.27 29.76; -1.13 5.20 28.85; 0.70 4.14 27.36; -1.23 5.26 26.79; -1.41 3.30 26.16; -1.01 5.13 24.38; -1.18 3.17 23.75; 0.81 4.08 22.89; -1.29 3.24 21.69; 0.69 4.15 20.82; -0.91 5.07 19.91; 0.89 4.03 18.44; -1.04 5.13 17.83; -1.18 3.16 17.21; -0.84 5.00 15.55; 6.13 3.03 14.89; 0.96 4.06 14.02; 5.80 1.20 36.32; 3.91 2.29 35.59; 0.21 6.48 34.97; 4.11 2.18 33.35; 0.40 6.37 32.71; 5.91 1.13 31.83; 3.84 0.27 30.62; 5.81 1.19 29.76; 4.21 2.11 28.85; 6.04 1.06 27.36; 4.11 2.17 26.79; 3.93 0.22 26.16; 4.33 2.04 24.38; 4.16 0.09 23.75; 6.15 0.99 22.89; 4.05 0.15 21.69; 6.03 1.06 20.82; 4.44 1.99 19.91; 6.23 0.94 18.44; 4.31 2.05 17.83; 0.59 6.25 17.18; 4.52 1.94 15.55; 0.78 6.12 14.95; 6.28 0.94 14.02; 3.80 4.41 36.50; 2.17 5.35 35.65; 2.28 3.23 34.76; 2.03 5.43 33.58; 2.19 3.28 32.71; 3.82 4.40 32.10; 2.40 3.16 30.34; 4.02 4.28 29.71; 2.08 5.40 29.14; 3.90 4.35 27.65; 2.30 5.27 26.73; 2.51 3.10 25.87; 2.19 5.34 24.67; 2.40 3.16 23.81; 4.01 4.29 23.18; 2.62 3.03 21.40; 4.24 4.16 20.78; 2.31 5.27 20.20; 4.14 4.22 18.70; 2.52 5.14 17.84; 2.69 2.99 16.96; 2.44 5.21 15.78; 2.54 3.09 14.90; 4.25 4.15 14.21; -0.73 3.08 6.00; 1.63 3.09 7.22; 1.62 3.11 10.02; -0.76 3.09 11.26; 2.83 5.14 6.00; -1.92 5.14 7.21; -1.94 5.12 9.99; 2.83 5.15 11.23; 2.83 1.03 6.00; 5.21 1.03 7.21; 5.22 1.03 10.00; 2.84 1.02 11.16"}, "notes_on_the_results": {"warnings": ["In the film's middle, bonds have changed by 0.12 Å rms and the spacing by +2.3%. So it is no longer quite the named crystal."]}, "run_times": ["structure search with the learned potential PET-MAD and D3 (120 atoms): 226 s on 16 vCPUs (AMD EPYC).", "r²SCAN+rVV10 relaxation of the stack in our DFT code (108 atoms): 1,210 s on 16 vCPUs (AMD EPYC).", "r²SCAN+rVV10 gating of the stack with frozen ions in our DFT code (108 atoms): 765 s on 16 vCPUs (AMD EPYC).", "r²SCAN+rVV10 gating of the stack with relaxed ions in our DFT code, 2 runs (108 atoms): 3,338 to 6,513 s each on 32 vCPUs (AMD EPYC).", "r²SCAN+rVV10 dielectric response of the bulk crystal in our DFT code (3 atoms): 16 s on 16 vCPUs (AMD EPYC)."]}